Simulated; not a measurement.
{"material": "Hg₀.₀₆₂₅Mg₀.₉₃₇₅Se₀.₆₂₅Te₀.₃₇₅/Al₀.₆₂₅Ga₀.₃₇₅P₀.₀₆₂₅Sb₀.₉₃₇₅ on GaSb(110)", "family": "junctions between semiconductors of different families", "design": {"substrate": "GaSb", "face": "110", "first": "Hg0.0625Mg0.9375Se0.625Te0.375", "second": "Al0.625Ga0.375P0.0625Sb0.9375"}, "junction": "Hg₀.₀₆₂₅Mg₀.₉₃₇₅Se₀.₆₂₅Te₀.₃₇₅/Al₀.₆₂₅Ga₀.₃₇₅P₀.₀₆₂₅Sb₀.₉₃₇₅ on GaSb(110)", "substrate": "GaSb", "face": "110", "method": "VASP. Each layer is strained to the substrate's lattice and relaxed in r²SCAN+rVV10. Its band edges are HSE06's, plus the shift that spin–orbit coupling gives the valence edge in r²SCAN. A superlattice of the two, relaxed in r²SCAN, lines them up. An alloy's conduction edge is the centre of its lowest unfolded valley. Its valence edge comes from the centre of its cell's three top levels, split again by the standard three-band formula, with its parents' calculated splitting under this strain and the cell's own strength of spin–orbit coupling.", "check_against_measurements": {"summary": "Against 14 measured junctions between families, the barrier for holes missed by 0.38 eV on average and by up to 0.75. Ten have germanium or its tin alloy as one side, six of them from one laboratory, and all ten steps came out too large in size. Only two join a III–V to a II–VI, and both came out about 0.2 eV too small. The other two, with silicon and copper chloride, came out 0.6 eV too small, and silicon-rich layers were left out of these rules after that was seen. Ten were measured on (001), where the offset depends on the interface's make-up, and all were calculated on (110). Barriers for electrons missed by 0.34 on average, their changes were no better than predicting none, and the gaps weren't scored.", "properties": {"barrier for holes": {"bar": "missed, with values 0.38 eV off on average against a bar of 0.34, though its error in a change is 0.17 where predicting no change has 0.49", "least_change_taken_as_resolved": "0.65 eV"}}, "failed": {"barrier for electrons": "an error in a change of 0.34 eV, against a bar of 0.17 and 0.33 for predicting no change"}}, "limits": "The atoms are at rest and the interfaces abrupt. Each layer is taken as coherent and uniform, whether or not it could be grown so. This method's gaps are mostly too small, by up to about 0.3 eV in cubic III–V compounds, 0.5 in cubic II–VI ones and 0.9 in ZnO, so it can close a narrow gap that is really open. Real interfaces between families mix and dope each other, which is left out. Against the centre of the top levels in cells of 256 atoms, in r²SCAN without spin–orbit coupling, an alloy's valence edge was mostly within 0.04 eV, but up to 0.12 too low in alloys of very unlike anions, whose highest, partly localised level lay up to 0.18 above it. The small cell also mixes the valleys, so the conduction edge can lie 0.3 eV above the cell's lowest level, and is then uncertain by about 0.1.", "definition": "A barrier is the step in energy that a carrier meets in passing from the first layer into the second, as the mean of the superlattice's two interfaces. For electrons it is the second layer's conduction edge less the first's, and for holes the first layer's valence edge less the second's.", "barriers_eV": {"HSE06": {"electrons": 0.215, "holes": -1.526}, "HSE06 with spin–orbit coupling": {"electrons": 0.215, "holes": -1.551}}, "alignment_as_calculated": "of type II, with electrons in the first layer and holes in the second, whose edges lie 1.11 eV apart, though its smaller barrier is near enough to zero for the method's error to change the type", "first_layer": {"material": "Hg0.0625Mg0.9375Se0.625Te0.375", "cell": "one special quasirandom structure of 32 atoms", "unstrained_a_by_Vegards_law_A": 6.139, "mean_strain_in_plane_percent": -0.49, "strain_along_growth_axis_percent": 0.29, "mean_tensile_stress_in_plane_GPa": -0.2, "mean_bond_lengths_A": {"Hg–Se": 2.711, "Hg–Te": 2.792, "Mg–Se": 2.586, "Mg–Te": 2.76}, "band_gap_eV": {"HSE06": 2.835, "HSE06 with spin–orbit coupling": 2.663}, "HSE06_valleys_above_conduction_edge_eV": {"Γ": [0.0], "X": [0.72, 0.72, 0.7], "Δ": [0.88, 0.87, 0.85], "L": [1.32, 1.32, 1.3, 1.27]}, "splitting_of_top_two_valence_bands_from_its_parents_under_this_strain_eV": 0.033, "small_cells_own_highest_level_above_the_valence_edge_eV": 0.081, "structure_before_relaxing": {"cell_A": [[8.639, 0.0, 0.0], [0.0, 12.218, 0.0], [0.0, 0.0, 8.707]], "symbols": ["Hg", "Te", "Mg", "Te", "Mg", "Se", "Mg", "Se", "Mg", "Se", "Mg", "Se", "Mg", "Se", "Mg", "Se", "Mg", "Te", "Mg", "Te", "Mg", "Se", "Mg", "Te", "Mg", "Se", "Mg", "Te", "Mg", "Se", "Mg", "Se"], "positions_A": [[0.0, 0.0, 1.088], [0.0, 1.527, 3.265], [2.16, 3.054, 3.265], [2.16, 4.582, 1.088], [0.0, 0.0, 5.442], [0.0, 1.527, 7.619], [2.16, 3.054, 7.619], [2.16, 4.582, 5.442], [0.0, 6.109, 1.088], [0.0, 7.636, 3.265], [2.16, 9.164, 3.265], [2.16, 10.691, 1.088], [0.0, 6.109, 5.442], [0.0, 7.636, 7.619], [2.16, 9.164, 7.619], [2.16, 10.691, 5.442], [4.32, 0.0, 1.088], [4.32, 1.527, 3.265], [6.48, 3.054, 3.265], [6.48, 4.582, 1.088], [4.32, 0.0, 5.442], [4.32, 1.527, 7.619], [6.48, 3.054, 7.619], [6.48, 4.582, 5.442], [4.32, 6.109, 1.088], [4.32, 7.636, 3.265], [6.48, 9.164, 3.265], [6.48, 10.691, 1.088], [4.32, 6.109, 5.442], [4.32, 7.636, 7.619], [6.48, 9.164, 7.619], [6.48, 10.691, 5.442]]}, "structure_after_relaxing": {"cell_A": [[8.639, 0.0, 0.0], [0.0, 12.218, 0.0], [0.0, 0.0, 8.707]], "symbols": ["Hg", "Te", "Mg", "Te", "Mg", "Se", "Mg", "Se", "Mg", "Se", "Mg", "Se", "Mg", "Se", "Mg", "Se", "Mg", "Te", "Mg", "Te", "Mg", "Se", "Mg", "Te", "Mg", "Se", "Mg", "Te", "Mg", "Se", "Mg", "Se"], "positions_A": [[0.039, -0.014, 1.03], [0.042, 1.497, 3.371], [2.191, 3.212, 3.377], [2.163, 4.649, 1.028], [0.005, -0.187, 5.565], [0.04, 1.511, 7.506], [2.179, 3.0, 7.485], [2.174, 4.661, 5.488], [0.005, 6.366, 1.085], [0.057, 7.704, 3.315], [2.184, 9.203, 3.307], [2.192, 10.546, 1.077], [0.12, 6.206, 5.448], [0.055, 7.69, 7.568], [2.169, 9.162, 7.619], [2.164, 10.61, 5.489], [4.147, -0.036, 0.953], [4.277, 1.422, 3.294], [6.451, 3.087, 3.263], [6.48, 4.66, 1.025], [4.318, -0.181, 5.553], [4.275, 1.452, 7.563], [6.461, 2.86, 7.611], [6.469, 4.663, 5.501], [4.318, 6.366, 1.088], [4.3, 7.704, 3.321], [6.504, 9.085, 3.381], [6.408, 10.568, 1.038], [4.202, 6.24, 5.468], [4.293, 7.706, 7.581], [6.505, 9.027, 7.462], [6.485, 10.615, 5.457]]}}, "second_layer": {"material": "Al0.625Ga0.375P0.0625Sb0.9375", "cell": "one special quasirandom structure of 32 atoms", "unstrained_a_by_Vegards_law_A": 6.101, "mean_strain_in_plane_percent": 0.13, "strain_along_growth_axis_percent": -0.04, "mean_tensile_stress_in_plane_GPa": 0.2, "mean_bond_lengths_A": {"Al–P": 2.44, "Al–Sb": 2.663, "Ga–P": 2.451, "Ga–Sb": 2.651}, "band_gap_eV": {"HSE06": 1.525, "HSE06 with spin–orbit coupling": 1.327}, "HSE06_valleys_above_conduction_edge_eV": {"L": [0.01, 0.0, 0.01, 0.02], "Δ": [0.05, 0.06, 0.03], "X": [0.1, 0.12, 0.07], "Γ": [0.08]}, "splitting_of_top_two_valence_bands_from_its_parents_under_this_strain_eV": 0.01, "small_cells_own_highest_level_above_the_valence_edge_eV": 0.005, "structure_before_relaxing": {"cell_A": [[8.639, 0.0, 0.0], [0.0, 12.218, 0.0], [0.0, 0.0, 8.621]], "symbols": ["Al", "Sb", "Al", "Sb", "Ga", "P", "Al", "Sb", "Al", "Sb", "Al", "Sb", "Al", "Sb", "Ga", "Sb", "Al", "Sb", "Al", "Sb", "Ga", "Sb", "Ga", "Sb", "Al", "Sb", "Ga", "Sb", "Al", "Sb", "Ga", "Sb"], "positions_A": [[0.0, 0.0, 1.078], [0.0, 1.527, 3.233], [2.16, 3.054, 3.233], [2.16, 4.582, 1.078], [0.0, 0.0, 5.388], [0.0, 1.527, 7.544], [2.16, 3.054, 7.544], [2.16, 4.582, 5.388], [0.0, 6.109, 1.078], [0.0, 7.636, 3.233], [2.16, 9.164, 3.233], [2.16, 10.691, 1.078], [0.0, 6.109, 5.388], [0.0, 7.636, 7.544], [2.16, 9.164, 7.544], [2.16, 10.691, 5.388], [4.32, 0.0, 1.078], [4.32, 1.527, 3.233], [6.48, 3.054, 3.233], [6.48, 4.582, 1.078], [4.32, 0.0, 5.388], [4.32, 1.527, 7.544], [6.48, 3.054, 7.544], [6.48, 4.582, 5.388], [4.32, 6.109, 1.078], [4.32, 7.636, 3.233], [6.48, 9.164, 3.233], [6.48, 10.691, 1.078], [4.32, 6.109, 5.388], [4.32, 7.636, 7.544], [6.48, 9.164, 7.544], [6.48, 10.691, 5.388]]}, "structure_after_relaxing": {"cell_A": [[8.639, 0.0, 0.0], [0.0, 12.218, 0.0], [0.0, 0.0, 8.625]], "symbols": ["Al", "Sb", "Al", "Sb", "Ga", "P", "Al", "Sb", "Al", "Sb", "Al", "Sb", "Al", "Sb", "Ga", "Sb", "Al", "Sb", "Al", "Sb", "Ga", "Sb", "Ga", "Sb", "Al", "Sb", "Ga", "Sb", "Al", "Sb", "Ga", "Sb"], "positions_A": [[-0.007, 0.128, 0.909], [0.001, 1.502, 3.24], [2.151, 3.047, 3.243], [2.138, 4.534, 1.047], [-0.006, 0.106, 5.538], [-0.01, 1.526, 7.536], [1.997, 2.916, 7.542], [2.138, 4.545, 5.427], [-0.0, 6.108, 1.075], [-0.004, 7.646, 3.236], [2.14, 9.211, 3.233], [2.124, 10.736, 1.042], [0.0, 6.112, 5.397], [0.002, 7.656, 7.547], [2.161, 9.178, 7.544], [2.134, 10.742, 5.425], [4.323, -0.011, 1.068], [4.319, 1.513, 3.245], [6.489, 3.04, 3.242], [6.506, 4.53, 1.044], [4.323, -0.005, 5.407], [4.327, 1.533, 7.542], [6.621, 2.93, 7.54], [6.506, 4.54, 5.427], [4.324, 6.074, 1.054], [4.332, 7.649, 3.236], [6.509, 9.209, 3.234], [6.512, 10.723, 1.051], [4.324, 6.079, 5.419], [4.32, 7.654, 7.548], [6.48, 9.172, 7.546], [6.502, 10.729, 5.418]]}}, "superlattice_before_relaxing": {"cell_A": [[8.639, 0.0, 0.0], [0.0, 12.218, 0.0], [0.0, 0.0, 34.665]], "symbols": ["Hg", "Te", "Mg", "Te", "Mg", "Se", "Mg", "Se", "Mg", "Se", "Mg", "Se", "Mg", "Se", "Mg", "Se", "Mg", "Te", "Mg", "Te", "Mg", "Se", "Mg", "Te", "Mg", "Se", "Mg", "Te", "Mg", "Se", "Mg", "Se", "Hg", "Te", "Mg", "Te", "Mg", "Se", "Mg", "Se", "Mg", "Se", "Mg", "Se", "Mg", "Se", "Mg", "Se", "Mg", "Te", "Mg", "Te", "Mg", "Se", "Mg", "Te", "Mg", "Se", "Mg", "Te", "Mg", "Se", "Mg", "Se", "Al", "Sb", "Al", "Sb", "Ga", "P", "Al", "Sb", "Al", "Sb", "Al", "Sb", "Al", "Sb", "Ga", "Sb", "Al", "Sb", "Al", "Sb", "Ga", "Sb", "Ga", "Sb", "Al", "Sb", "Ga", "Sb", "Al", "Sb", "Ga", "Sb", "Al", "Sb", "Al", "Sb", "Ga", "P", "Al", "Sb", "Al", "Sb", "Al", "Sb", "Al", "Sb", "Ga", "Sb", "Al", "Sb", "Al", "Sb", "Ga", "Sb", "Ga", "Sb", "Al", "Sb", "Ga", "Sb", "Al", "Sb", "Ga", "Sb"], "positions_A": [[0.039, 12.204, 1.03], [0.042, 1.497, 3.371], [2.191, 3.212, 3.377], [2.163, 4.649, 1.028], [0.005, 12.031, 5.565], [0.04, 1.511, 7.506], [2.179, 3.0, 7.485], [2.174, 4.661, 5.488], [0.005, 6.366, 1.085], [0.057, 7.704, 3.315], [2.184, 9.203, 3.307], [2.192, 10.546, 1.077], [0.12, 6.206, 5.448], [0.055, 7.69, 7.568], [2.169, 9.162, 7.619], [2.164, 10.61, 5.489], [4.147, 12.182, 0.953], [4.277, 1.422, 3.294], [6.451, 3.087, 3.263], [6.48, 4.66, 1.025], [4.318, 12.037, 5.553], [4.275, 1.452, 7.563], [6.461, 2.86, 7.611], [6.469, 4.663, 5.501], [4.318, 6.366, 1.088], [4.3, 7.704, 3.321], [6.504, 9.085, 3.381], [6.408, 10.568, 1.038], [4.202, 6.24, 5.468], [4.293, 7.706, 7.581], [6.505, 9.027, 7.462], [6.485, 10.615, 5.457], [0.039, 12.204, 9.737], [0.042, 1.497, 12.078], [2.191, 3.212, 12.084], [2.163, 4.649, 9.735], [0.005, 12.031, 14.272], [0.04, 1.511, 16.213], [2.179, 3.0, 16.192], [2.174, 4.661, 14.195], [0.005, 6.366, 9.792], [0.057, 7.704, 12.023], [2.184, 9.203, 12.014], [2.192, 10.546, 9.784], [0.12, 6.206, 14.155], [0.055, 7.69, 16.276], [2.169, 9.162, 16.327], [2.164, 10.61, 14.196], [4.147, 12.182, 9.661], [4.277, 1.422, 12.002], [6.451, 3.087, 11.97], [6.48, 4.66, 9.732], [4.318, 12.037, 14.26], [4.275, 1.452, 16.27], [6.461, 2.86, 16.319], [6.469, 4.663, 14.208], [4.318, 6.366, 9.795], [4.3, 7.704, 12.028], [6.504, 9.085, 12.088], [6.408, 10.568, 9.745], [4.202, 6.24, 14.175], [4.293, 7.706, 16.289], [6.505, 9.027, 16.169], [6.485, 10.615, 14.164], [8.633, 0.128, 18.323], [0.001, 1.502, 20.654], [2.151, 3.047, 20.658], [2.138, 4.534, 18.461], [8.633, 0.106, 22.953], [8.629, 1.526, 24.951], [1.997, 2.916, 24.956], [2.138, 4.545, 22.841], [8.639, 6.108, 18.489], [8.635, 7.646, 20.651], [2.14, 9.211, 20.647], [2.124, 10.736, 18.457], [0.0, 6.112, 22.811], [0.002, 7.656, 24.962], [2.161, 9.178, 24.959], [2.134, 10.742, 22.84], [4.323, 12.207, 18.483], [4.319, 1.513, 20.659], [6.489, 3.04, 20.657], [6.506, 4.53, 18.459], [4.323, 12.213, 22.822], [4.327, 1.533, 24.956], [6.621, 2.93, 24.955], [6.506, 4.54, 22.842], [4.324, 6.074, 18.469], [4.332, 7.649, 20.651], [6.509, 9.209, 20.649], [6.512, 10.723, 18.465], [4.324, 6.079, 22.833], [4.32, 7.654, 24.963], [6.48, 9.172, 24.96], [6.502, 10.729, 22.832], [8.633, 0.128, 26.948], [0.001, 1.502, 29.279], [2.151, 3.047, 29.283], [2.138, 4.534, 27.086], [8.633, 0.106, 31.578], [8.629, 1.526, 33.576], [1.997, 2.916, 33.581], [2.138, 4.545, 31.466], [8.639, 6.108, 27.114], [8.635, 7.646, 29.276], [2.14, 9.211, 29.272], [2.124, 10.736, 27.082], [0.0, 6.112, 31.436], [0.002, 7.656, 33.587], [2.161, 9.178, 33.584], [2.134, 10.742, 31.464], [4.323, 12.207, 27.108], [4.319, 1.513, 29.284], [6.489, 3.04, 29.282], [6.506, 4.53, 27.084], [4.323, 12.213, 31.447], [4.327, 1.533, 33.581], [6.621, 2.93, 33.58], [6.506, 4.54, 31.466], [4.324, 6.074, 27.094], [4.332, 7.649, 29.276], [6.509, 9.209, 29.274], [6.512, 10.723, 27.09], [4.324, 6.079, 31.458], [4.32, 7.654, 33.588], [6.48, 9.172, 33.585], [6.502, 10.729, 31.457]]}, "superlattice_after_relaxing": {"cell_A": [[8.639, 0.0, 0.0], [0.0, 12.218, 0.0], [0.0, 0.0, 34.665]], "symbols": ["Hg", "Te", "Mg", "Te", "Mg", "Se", "Mg", "Se", "Mg", "Se", "Mg", "Se", "Mg", "Se", "Mg", "Se", "Mg", "Te", "Mg", "Te", "Mg", "Se", "Mg", "Te", "Mg", "Se", "Mg", "Te", "Mg", "Se", "Mg", "Se", "Hg", "Te", "Mg", "Te", "Mg", "Se", "Mg", "Se", "Mg", "Se", "Mg", "Se", "Mg", "Se", "Mg", "Se", "Mg", "Te", "Mg", "Te", "Mg", "Se", "Mg", "Te", "Mg", "Se", "Mg", "Te", "Mg", "Se", "Mg", "Se", "Al", "Sb", "Al", "Sb", "Ga", "P", "Al", "Sb", "Al", "Sb", "Al", "Sb", "Al", "Sb", "Ga", "Sb", "Al", "Sb", "Al", "Sb", "Ga", "Sb", "Ga", "Sb", "Al", "Sb", "Ga", "Sb", "Al", "Sb", "Ga", "Sb", "Al", "Sb", "Al", "Sb", "Ga", "P", "Al", "Sb", "Al", "Sb", "Al", "Sb", "Al", "Sb", "Ga", "Sb", "Al", "Sb", "Al", "Sb", "Ga", "Sb", "Ga", "Sb", "Al", "Sb", "Ga", "Sb", "Al", "Sb", "Ga", "Sb"], "positions_A": [[0.018, 12.448, 0.668], [0.056, 1.243, 3.358], [2.151, 2.984, 3.46], [2.126, 4.459, 1.102], [0.011, 11.849, 5.599], [0.035, 1.328, 7.544], [2.163, 2.819, 7.508], [2.168, 4.498, 5.524], [-0.005, 6.226, 1.259], [0.048, 7.578, 3.442], [2.151, 9.097, 3.266], [2.086, 10.543, 1.075], [0.121, 6.05, 5.533], [0.042, 7.529, 7.64], [2.16, 8.992, 7.631], [2.168, 10.435, 5.508], [4.166, 12.021, 1.064], [4.276, 1.258, 3.414], [6.496, 2.839, 3.289], [6.517, 4.458, 1.058], [4.312, 11.87, 5.644], [4.278, 1.3, 7.633], [6.474, 2.698, 7.595], [6.472, 4.5, 5.48], [4.328, 6.165, 1.218], [4.278, 7.578, 3.383], [6.491, 8.955, 3.406], [6.52, 10.57, 1.109], [4.199, 6.074, 5.5], [4.281, 7.525, 7.626], [6.483, 8.855, 7.511], [6.476, 10.446, 5.515], [0.028, 12.042, 9.804], [0.047, 1.315, 12.171], [2.192, 3.037, 12.11], [2.16, 4.464, 9.766], [0.009, 11.848, 14.379], [0.027, 1.354, 16.359], [2.165, 2.9, 16.254], [2.168, 4.5, 14.203], [0.009, 6.18, 9.836], [0.047, 7.55, 12.046], [2.168, 9.051, 11.98], [2.2, 10.4, 9.78], [0.12, 6.043, 14.152], [0.023, 7.526, 16.299], [2.163, 9.004, 16.312], [2.164, 10.432, 14.172], [4.162, 12.03, 9.723], [4.28, 1.252, 12.078], [6.461, 2.899, 11.965], [6.481, 4.479, 9.737], [4.32, 11.854, 14.33], [4.303, 1.353, 16.305], [6.484, 2.798, 16.374], [6.483, 4.496, 14.185], [4.313, 6.182, 9.828], [4.281, 7.536, 12.055], [6.481, 8.912, 12.14], [6.402, 10.397, 9.799], [4.211, 6.048, 14.176], [4.308, 7.533, 16.323], [6.487, 8.966, 16.32], [6.485, 10.435, 14.216], [8.648, 0.085, 18.499], [0.002, 1.693, 20.644], [2.16, 3.239, 20.601], [2.169, 4.687, 18.383], [8.637, 0.288, 22.93], [8.634, 1.695, 24.923], [2.001, 3.084, 24.925], [2.136, 4.704, 22.805], [8.645, 6.206, 18.399], [8.639, 7.807, 20.543], [2.155, 9.366, 20.646], [2.17, 10.793, 18.421], [0.003, 6.28, 22.729], [0.008, 7.82, 24.897], [2.166, 9.348, 24.949], [2.133, 10.911, 22.824], [4.321, 12.317, 18.442], [4.326, 1.696, 20.571], [6.487, 3.245, 20.622], [6.479, 4.689, 18.407], [4.326, 12.38, 22.745], [4.327, 1.692, 24.896], [6.622, 3.094, 24.938], [6.514, 4.702, 22.827], [4.322, 6.224, 18.434], [4.336, 7.808, 20.608], [6.501, 9.37, 20.64], [6.481, 10.788, 18.415], [4.326, 6.227, 22.784], [4.321, 7.818, 24.912], [6.483, 9.336, 24.934], [6.511, 10.899, 22.81], [8.636, 0.288, 26.899], [0.001, 1.685, 29.197], [2.157, 3.22, 29.246], [2.141, 4.708, 27.051], [8.641, 0.264, 31.454], [8.65, 1.745, 33.368], [2.056, 3.042, 33.482], [2.15, 4.729, 31.429], [8.643, 6.282, 27.065], [8.637, 7.801, 29.247], [2.139, 9.371, 29.283], [2.125, 10.896, 27.083], [0.011, 6.292, 31.434], [0.012, 7.766, 33.622], [2.156, 9.284, 33.578], [2.142, 10.911, 31.484], [4.326, 12.368, 27.054], [4.322, 1.685, 29.224], [6.486, 3.221, 29.251], [6.506, 4.707, 27.055], [4.319, 12.402, 31.393], [4.313, 1.591, 33.6], [6.569, 3.013, 33.438], [6.494, 4.738, 31.432], [4.324, 6.249, 27.052], [4.333, 7.818, 29.24], [6.512, 9.371, 29.256], [6.516, 10.884, 27.067], [4.313, 6.283, 31.442], [4.309, 7.77, 33.624], [6.483, 9.23, 33.471], [6.496, 10.907, 31.432]]}, "run_times": ["r²SCAN+rVV10 relaxation of a strained layer in VASP, 2 runs (32 atoms): 1,551 to 3,355 s each on 16 vCPUs (AMD EPYC, Intel Xeon).", "r²SCAN and HSE06 levels of a strained layer in VASP, 2 runs (32 atoms): 1,213 to 1,235 s each on 16 vCPUs (AMD EPYC).", "r²SCAN levels of a strained layer, without and with spin–orbit coupling, in VASP, 2 runs (32 atoms): 454 to 476 s each on 16 vCPUs (AMD EPYC).", "r²SCAN relaxation of the superlattice in VASP (128 atoms): 2,794 s on 60 vCPUs (AMD EPYC)."]}